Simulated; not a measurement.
{"conductor": "Ru (hcp)", "grain_boundary": "asymmetric 22° boundary (10 -9 -1 7)/(5 -11 6 7)", "guest": "O", "series": ["One O atom in each repeat of the asymmetric 22° boundary (10 -9 -1 7)/(5 -11 6 7) of Ru (hcp)"], "method_of_the_energies": "Plane-wave PAW DFT in our DFT code, at 0 K, without vibrations or spin–orbit coupling. The periodic cell has 272 atoms, and two boundaries about 16 Å apart, which an inversion makes alike. r²SCAN relaxed its atoms (to 0.015 eV/Å, on a coarser mesh, and without the program's test for saddles) and its third vector. The energies are single points on a mesh of 18 k-points in the whole zone, in a single layer along the normal, with a Gaussian smearing of 0.15 eV extrapolated to none, and with the search for lower electronic states on. Those in PBEsol and RPBE are on r²SCAN's structures, scaled evenly to each method's own bulk volume. The plane waves fade out smoothly around 540 eV in r²SCAN, 510 eV in PBEsol and 510 eV in RPBE. The segregation energy is the cost of moving the guest to the boundary from the perfect crystal, so a negative one favours the boundary. In the perfect crystal the guest has the lowest of 3 forms that r²SCAN relaxed, in holes that a learned potential proposed or in an atom's place. That cell is fixed, and has 144 sites and 66 k-points. Any of the host's atoms that are gained or lost count at the bulk's energy. The clean boundary has the same cutoffs and k-points.", "method_of_the_resistance": "Landauer transmission at zero bias between two semi-infinite perfect crystals, from plane-wave PAW DFT in our DFT code, in r²SCAN, PBEsol and LAK (the meta-GGA of Lebeda, Aschebrock and Kümmel), all on one structure. The junction's potential comes from a slab of 400 atoms, with about 15 Å or more of each crystal, k-points that span 38 Å or more, a Gaussian smearing of 0.1 eV and no search for lower electronic states. Each crystal's potential comes from a bulk run of its own. The plane waves fade out smoothly around 540 eV in r²SCAN, 510 eV in PBEsol and 570 eV in LAK. The conductance per area, G, is averaged over the electrons' energies at 300 K, with the atoms at rest, and is summed over 50 inequivalent k-points in r²SCAN, on a fixed mesh of 12×8. With G₁ and G₂ the perfect crystals' ballistic conductances, the specific resistance is 1/G − (1/G₁ + 1/G₂)/2, a formula that takes the arriving electrons' directions to be randomised. 1 fΩ m² is 10⁻¹⁵ Ω m². The junction is one boundary of the periodic cell, cut midway to the next on each side, and not relaxed again. The program's second, refined self-consistent run was left out.", "structure_found_by": "The clean boundary is the lowest that r²SCAN relaxed after a search on learned potentials. The learned potential PET-MAD relaxed one O atom in each of 159 of the boundary's holes, which gave 136 unlike sites that lie within 4 Å of its plane and beside a disturbed atom. This series takes that potential's three lowest, and others spread evenly over its ranks. This one was number 114 from the lowest, and r²SCAN relaxed it, with no annealing. The guests repeat with the cell.", "tests": "For three lone O and C atoms at such boundaries in Ru and Cu, finer meshes at the boundary changed the segregation energy by at most 0.025 eV (2.5%). A finer sum over k-points, with 15 Å of each crystal in place of 11, changed the added resistance by at most 3% of itself. Thicker grains weren't tested with a guest. Without one, grains about 1.7 times as thick changed the resistance by 7% in MoSi2, by 4% in Cu and by under 2% in seven other conductors. On 15 ordered grain boundaries in 11 conductors, 25 Å of each crystal in the slab changed the resistance by at most 0.5%. As a second code, SIESTA with TBtrans repeated 21 of our smaller general boundaries and faults in PBEsol, on the same structures and by the same formula. Of those, 9 had guests, and all were drawn at random. Our DFT code's whole resistance differed from SIESTA's by a median 0.9%, and by at most 19%.", "lab_check": "We found no usable measurement of what a known amount of an impurity adds to a boundary's resistance. On elemental metals' clean boundaries this method missed its lab check, as in earlier studies, since real polycrystals resisted up to several times as much. These energies haven't been compared with measurements.", "geometry": {"chosen": "At random, from the boundaries with unlike planes on the two sides that fit a small periodic cell, are turned by over 15° and lie over 10° from a symmetric one. It stands for a general boundary, but isn't a draw from a real film's.", "lower grain": {"plane": "(10 -9 -1 7)", "along_x": "[-1 -4 5 -3]"}, "upper grain": {"plane": "(5 -11 6 7)", "along_x": "[-4 -1 5 -3]"}, "disorientation_deg": 22, "that_smallest_equivalent_rotation's_axis_from_the_boundary's_normal_deg": 68, "largest_strain_of_either_grain_in_the_plane_percent": 0.0, "r²SCAN_lattice_constants_A": [2.704, 2.704, 4.262]}, "guests_per_nm2": 0.84, "segregation_energy_eV": {"r²SCAN": -0.38, "PBEsol": -0.42, "RPBE": -0.33}, "resistance": {"r²SCAN": {"specific_resistance_fOhm_m2": 0.734, "conductance_per_fOhm_m2": 0.7338, "perfect_crystal's_ballistic_conductance_per_fOhm_m2": {"lower grain": 1.57, "upper grain": 1.61}, "percent_of_channels_reflected": {"lower grain": 53.3, "upper grain": 54.4}, "percent_that_must_reflect_for_want_of_a_channel_at_the_same_wavevector_of_this_cell": {"lower grain": 2.0, "upper grain": 4.0}, "change_in_the_resistance_on_every_other_k_point_percent": -0.5}, "PBEsol": {"specific_resistance_fOhm_m2": 0.738, "conductance_per_fOhm_m2": 0.7296, "perfect_crystal's_ballistic_conductance_per_fOhm_m2": {"lower grain": 1.56, "upper grain": 1.6}, "percent_of_channels_reflected": {"lower grain": 53.3, "upper grain": 54.4}, "percent_that_must_reflect_for_want_of_a_channel_at_the_same_wavevector_of_this_cell": {"lower grain": 2.0, "upper grain": 5.0}, "change_in_the_resistance_on_every_other_k_point_percent": -0.5}, "LAK": {"specific_resistance_fOhm_m2": 0.738, "conductance_per_fOhm_m2": 0.732, "perfect_crystal's_ballistic_conductance_per_fOhm_m2": {"lower grain": 1.57, "upper grain": 1.61}, "percent_of_channels_reflected": {"lower grain": 53.5, "upper grain": 54.6}, "percent_that_must_reflect_for_want_of_a_channel_at_the_same_wavevector_of_this_cell": {"lower grain": 2.0, "upper grain": 4.0}, "change_in_the_resistance_on_every_other_k_point_percent": -0.3}}, "its_range_across_methods_as_percent_of_their_mean": 0.6, "resistivity_that_one_such_boundary_across_a_line_every_10_nm_would_add_uOhm_cm": {"r²SCAN": 7.34, "PBEsol": 7.38, "LAK": 7.38}, "the_clean_boundary": {"r²SCAN_energy_J_m2": 2.03, "specific_resistance_fOhm_m2": {"r²SCAN": 0.662, "PBEsol": 0.668, "LAK": 0.664}}, "added_resistance": {"fOhm_m2": {"r²SCAN": 0.071, "PBEsol": 0.07, "LAK": 0.074}, "as_percent_of_the_clean": {"r²SCAN": 10.8, "PBEsol": 10.5, "LAK": 11.1}, "agreement": "Every method has the resistance rise.", "fOhm_m2_on_every_other_k_point": {"r²SCAN": 0.07, "PBEsol": 0.069, "LAK": 0.073}}, "the_boundary": {"about": "In r²SCAN, against the perfect crystal with as many atoms. An atom is disturbed if its dozen or so nearest neighbours lie, as a root mean square, over 0.26 Å from their places on either side. Those counts, the distances and the holes are of the host's atoms alone. A guest's neighbours reach to 1.25 times its shortest bond to another element, allowing for the atoms' sizes.", "guests": [{"height_over_the_boundary's_plane_A": 2.7, "neighbours_A": [["Ru", 1.97], ["Ru", 2.04], ["Ru", 2.08], ["Ru", 2.1], ["Ru", 2.1]], "Voronoi_volume_A3": 10.0, "Bader_charge_e": -1.0}], "the_guest_in_the_bulk": {"sort": "an added atom", "neighbours_A": [["Ru", 1.88], ["Ru", 1.91], ["Ru", 1.91], ["Ru", 1.91]], "Voronoi_volume_A3": 9.9, "Bader_charge_e": -0.98}, "farthest_that_a_host_atom_moved_A": 0.78, "with_the_guests": {"repeat's_area_A2": 118.5, "excess_volume_A3_per_A2": 0.34, "disturbed_atoms_per_nm2": 36.3, "thickness_of_their_layer_A": 7.2, "change_in_pairs_within_3.24_A_per_nm2": {"Ru–Ru": -17.7}, "shortest_distances_A": {"Ru–Ru": {"here": 2.36, "in_the_bulk": 2.64}}, "roomiest_hole's_distance_to_its_atoms_A": {"here": 2.13, "in_the_bulk": 1.89}}, "clean": {"repeat's_area_A2": 118.5, "excess_volume_A3_per_A2": 0.27, "disturbed_atoms_per_nm2": 32.1, "thickness_of_their_layer_A": 5.0, "change_in_pairs_within_3.24_A_per_nm2": {"Ru–Ru": -13.5}, "shortest_distances_A": {"Ru–Ru": {"here": 2.38, "in_the_bulk": 2.64}}, "roomiest_hole's_distance_to_its_atoms_A": {"here": 2.12, "in_the_bulk": 1.89}}}, "structure": {"repeat_in_the_plane_A": [[8.3278, 0.0, 0.0], [3.4715, 14.2352, 0.0]], "lower_crystal": {"fills_the_heights_below_A": 0.0, "vectors_A": [[-8.3278, 0.0, 0.0], [-3.4715, -14.2352, 0.0], [-2.1951, 1.5626, 0.2277]], "atoms_A": [["Ru", 7.104, 7.653, -0.095], ["Ru", 6.452, 6.411, 2.144]]}, "atoms_between_A": [["Ru", 4.683, 6.591, 0.104], ["Ru", 4.902, 9.223, 0.151], ["Ru", 2.496, 8.151, 0.325], ["Ru", 2.717, 10.788, 0.379], ["Ru", 8.649, 9.704, 0.545], ["Ru", 8.855, 12.339, 0.574], ["Ru", 6.452, 11.275, 0.781], ["Ru", 6.648, 13.898, 0.822], ["Ru", 4.244, 12.832, 1.021], ["Ru", 0.974, 1.229, 1.043], ["Ru", 6.917, 0.147, 1.225], ["Ru", 7.128, 2.79, 1.263], ["Ru", 4.714, 1.714, 1.457], ["Ru", 4.9, 4.352, 1.467], ["Ru", 2.497, 3.296, 1.691], ["Ru", 2.722, 5.936, 1.759], ["Ru", 8.642, 4.865, 1.928], ["Ru", 8.85, 7.506, 1.961], ["Ru", 6.432, 6.412, 2.101], ["Ru", 6.673, 9.025, 2.154], ["Ru", 4.266, 7.976, 2.39], ["Ru", 4.477, 10.611, 2.436], ["Ru", 10.386, 9.55, 2.64], ["Ru", 10.621, 12.187, 2.695], ["Ru", 8.218, 11.055, 2.79], ["Ru", 8.443, 13.721, 2.843], ["Ru", 6.017, 12.66, 3.066], ["Ru", 2.735, 1.064, 3.094], ["Ru", 8.904, 2.632, 3.341], ["Ru", 0.335, -0.006, 3.367], ["Ru", 6.63, 4.202, 3.437], ["Ru", 6.512, 1.513, 3.541], ["Ru", 4.243, 3.107, 3.7], ["Ru", 4.496, 5.71, 3.763], ["Ru", 2.101, 4.681, 4.002], ["Ru", 2.257, 7.332, 4.02], ["Ru", 8.14, 6.251, 4.134], ["Ru", 8.399, 8.88, 4.298], ["Ru", 6.018, 7.754, 4.365], ["Ru", 6.23, 10.381, 4.367], ["Ru", 3.784, 9.398, 4.664], ["Ru", 4.044, 12.029, 4.771], ["Ru", 7.823, 12.395, 4.955], ["Ru", 9.956, 10.972, 4.976], ["Ru", 4.495, 0.852, 5.062], ["Ru", 10.174, 13.543, 5.084], ["Ru", 5.642, 14.055, 5.333], ["Ru", 2.303, 2.404, 5.409], ["Ru", 8.339, 4.059, 5.457], ["Ru", 6.049, 2.961, 5.606], ["Ru", 8.229, 1.376, 5.635], ["Ru", 3.983, 7.121, 5.924], ["Ru", 3.84, 4.418, 6.005], ["Ru", 6.226, 5.505, 6.145], ["Ru", 9.606, 6.394, 6.244], ["Ru", 10.147, 8.93, 6.44], ["Ru", 5.627, 9.053, 6.521], ["Ru", 5.951, 11.713, 6.574], ["Ru", 7.77, 8.141, 6.902], ["Ru", 3.481, 10.842, 7.036], ["Ru", 7.91, 13.529, 7.104], ["Ru", 4.049, 13.304, 7.154], ["Ru", 1.518, 4.13, 7.322], ["Ru", 4.97, 1.822, 7.432], ["Ru", 8.24, 10.882, 7.573], ["Ru", 7.144, 3.554, 7.823], ["Ru", 2.478, 0.961, 7.888], ["Ru", 3.248, 5.89, 7.957], ["Ru", 7.797, 1.025, 8.051], ["Ru", 10.094, 12.64, 8.147], ["Ru", 3.801, 8.499, 8.177], ["Ru", 7.82, 5.971, 8.249], ["Ru", 3.439, 3.371, 8.622], ["Ru", 5.764, 10.248, 8.673], ["Ru", 9.707, 7.656, 8.704], ["Ru", 5.456, 5.142, 8.915], ["Ru", 6.362, 12.757, 8.964], ["Ru", 10.342, 10.18, 9.103], ["Ru", 0.977, 2.69, 9.314], ["Ru", 6.019, 7.702, 9.341], ["Ru", 4.834, 0.183, 9.499], ["Ru", 3.958, 11.896, 9.58], ["O", 6.715, 1.096, 9.7], ["Ru", 1.587, 5.235, 9.761], ["Ru", 7.972, 9.383, 9.814], ["Ru", 5.556, 2.76, 9.931], ["Ru", 1.19, 0.196, 10.064], ["Ru", 8.565, 11.895, 10.223], ["Ru", 3.602, 6.915, 10.228], ["Ru", 7.55, 4.386, 10.396], ["Ru", 4.214, 9.435, 10.589], ["Ru", 3.145, 1.857, 10.659], ["Ru", 8.172, 6.919, 10.753], ["Ru", 10.533, 13.583, 10.778], ["Ru", 3.815, 4.386, 11.022], ["Ru", 6.183, 11.124, 11.062], ["Ru", 10.14, 8.592, 11.257], ["Ru", 7.765, 1.904, 11.335], ["Ru", 5.781, 6.106, 11.47], ["Ru", 6.815, 13.635, 11.483], ["Ru", 10.784, 11.125, 11.635], ["Ru", 1.394, 3.592, 11.771], ["Ru", 6.409, 8.614, 11.871], ["Ru", 5.311, 1.083, 12.042], ["Ru", 4.405, 12.809, 12.161], ["Ru", 2.041, 6.13, 12.196], ["Ru", 8.371, 10.305, 12.348], ["Ru", 5.987, 3.642, 12.427], ["Ru", 1.582, 1.086, 12.605], ["Ru", 4.011, 7.82, 12.677], ["Ru", 9.027, 12.816, 12.806], ["Ru", 7.961, 5.312, 12.892], ["Ru", 4.65, 10.348, 13.065], ["Ru", 3.577, 2.799, 13.115], ["Ru", 8.605, 7.838, 13.279], ["Ru", 7.517, 0.273, 13.356], ["Ru", 4.234, 5.328, 13.528], ["Ru", 6.624, 12.037, 13.56], ["Ru", 8.179, 2.816, 13.76], ["Ru", 10.57, 9.528, 13.761], ["Ru", 6.203, 7.017, 13.994], ["Ru", 3.801, 0.316, 14.003], ["Ru", 11.222, 12.041, 14.19], ["Ru", 1.823, 4.515, 14.263], ["Ru", 6.847, 9.542, 14.401], ["Ru", 5.773, 2.012, 14.495], ["Ru", 2.468, 7.049, 14.665], ["Ru", 4.868, 13.737, 14.696], ["Ru", 6.429, 4.538, 14.905], ["Ru", 8.815, 11.233, 14.906], ["Ru", 2.05, 2.031, 15.127], ["Ru", 4.439, 8.731, 15.139], ["Ru", 9.466, 13.759, 15.344], ["Ru", 8.391, 6.224, 15.384], ["Ru", 5.093, 11.258, 15.563], ["Ru", 4.022, 3.72, 15.629]], "upper_crystal": {"fills_the_heights_above_A": 15.704, "vectors_A": [[-8.3278, 0.0, 0.0], [-3.4715, -14.2352, 0.0], [-4.3766, -2.5046, 0.2277]], "atoms_A": [["Ru", 10.573, 9.524, 13.787], ["Ru", 9.043, 8.753, 15.798]]}}, "run_times": ["relaxations of the guest in the boundary's holes, on the learned potential PET-MAD (272 atoms): 1,185 s on 32 vCPUs (AMD EPYC).", "r²SCAN relaxation of the boundary with its guest, in our DFT code (272 atoms): 26 s on one H200.", "r²SCAN single points of the grains' perfect crystals, in our DFT code, 2 runs (2 atoms): 7 to 12 s each on one H200.", "r²SCAN relaxation of the clean boundary, in our DFT code (270 atoms): 11 s on one H200.", "relaxations of the guest in the perfect crystal's holes, on the learned potential PET-MAD (145 atoms): 95 s on 16 vCPUs (Intel Xeon).", "r²SCAN relaxation of the guest in the perfect crystal, in our DFT code, 3 runs (144 to 145 atoms): 184 to 344 s each on 16 vCPUs (AMD EPYC).", "r²SCAN single point of the perfect supercell, in our DFT code (144 atoms): 56 s on 16 vCPUs (AMD EPYC).", "r²SCAN single point of the guest in the perfect crystal, in our DFT code (145 atoms): 90 s on one H200.", "r²SCAN single point of the perfect supercell, in our DFT code (144 atoms): 72 s on one H200.", "PBEsol relaxation of the bulk, in our DFT code (2 atoms): 8 s on 16 vCPUs (AMD EPYC).", "PBEsol single point of the guest in the perfect crystal, in our DFT code (145 atoms): 56 s on one H200.", "PBEsol single point of the perfect supercell, in our DFT code (144 atoms): 40 s on one H200.", "RPBE relaxation of the bulk, in our DFT code (2 atoms): 9 s on 16 vCPUs (AMD EPYC).", "RPBE single point of the guest in the perfect crystal, in our DFT code (145 atoms): 57 s on one H200.", "RPBE single point of the perfect supercell, in our DFT code (144 atoms): 44 s on one H200.", "r²SCAN single point of the bicrystal with its guests, in our DFT code (272 atoms): 167 s on one H200.", "PBEsol single point of the bicrystal with its guests, in our DFT code (272 atoms): 87 s on one H200.", "PBEsol single points of the grains' perfect crystals, in our DFT code (2 atoms): 11 s on one H200.", "RPBE single point of the bicrystal with its guests, in our DFT code (272 atoms): 92 s on one H200.", "RPBE single points of the grains' perfect crystals, in our DFT code (2 atoms): 26 s on one H200.", "r²SCAN single point of the bicrystal, in our DFT code (270 atoms): 165 s on one H200.", "PBEsol single point of the bicrystal, in our DFT code (270 atoms): 92 s on one H200.", "RPBE single point of the bicrystal, in our DFT code (270 atoms): 92 s on one H200.", "r²SCAN transmission in our DFT code, 2 runs (399 to 400 atoms): 449 to 454 s each on one H200.", "PBEsol transmission in our DFT code, 2 runs (399 to 400 atoms): 405 to 412 s each on one H200.", "LAK transmission in our DFT code, 2 runs (399 to 400 atoms): 491 to 567 s each on one H200.", "r²SCAN relaxation of the boundary with its guests taken out again, in our DFT code (270 atoms): 22 s on one H200."]}